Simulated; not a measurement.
{"formula": "La2PdCu", "space_group": "P2_1/m", "property": "optical response and colour of a metal", "method": {"name": "r²SCAN", "program": "dft", "known_error": "In our tests on 21 metals, its reflectance near 633 nm missed the measured one by 4 percentage points in the median, but by 19 to 28 in copper, TiN and AuAl₂, and in an earlier test by 38 in VN."}, "notes": ["The spectrum is that of independent particles, without local fields or spin–orbit coupling. The free electrons' damping isn't calculated, but taken as 0.1 eV. The transitions between bands are smeared by 0.1 eV, and their lifetimes, which would smooth peaks and dips, are left out.", "A reflectance is a flat surface's at normal incidence, and the colour is that of its mirror reflection in daylight. They and ε are means over polarisations. The film is free-standing and has that mean ε, and the sunlight is AM1.5G. The sphere is far smaller than the wavelength, and a value for a range is a mean over photon energy. The dip is the lowest clear local minimum from 390 to 750 nm, and its place is only rough.", "r²SCAN puts the filled d bands of Cu too high, so any transitions from them begin too low, in a true metal by some tenths of an eV. r²SCAN misplaces the f levels of La, so the transitions from or to them are unreliable.", "The lowest plasmon is taken as the first energy at which ε₁ rises through zero with an ε₂ under 2, or under 5 if that zero is sharp. The strongest peak of energy loss can lie far higher. Over 8 eV ε₁ often grazes zero, so the plasmon can be many eV wide, and another zero could have counted. Its energy hasn't been tested against measurement."], "values": {"unscreened_plasma_energy_of_free_electrons_eV": 3.88, "least_unscreened_plasma_energy_over_polarisations_eV": 3.62, "polarisation_of_plasmon_and_onset": "in the direction in which the crystal conducts best", "lowest_plasmon_eV": 10.95, "interband_onset_eV": null, "reflectance_percent": {"450 nm": 38, "550 nm": 50, "633 nm": 55, "650 nm": 55}, "permittivity_at_633_nm": {"ε1": -4.8, "ε2": 13}, "dip_in_reflectance": {"wavelength_nm": 450, "reflectance_percent": 38}, "interband_ε2": {"0.5 eV": 57, "0.75 eV": 41, "1 eV": 31, "1.25 eV": 26, "1.5 eV": 18, "2 eV": 12, "3 eV": 11, "5 eV": 6.4}, "plasmonic_quality_−ε1/ε2_at_633_nm": 0.37, "colour_CIELAB": {"L*": 76, "a*": 0, "b*": 12, "C*": 12}, "sunlight_absorbed_by_an_opaque_piece_percent": 41, "daylight_through_a_10_nm_film_percent": 37, "width_of_hyperbolic_range_eV": 0.0, "absorption_of_a_small_sphere_in_water_um2_per_um3": {"400 to 700 nm": 23, "700 to 1350 nm": 6.5}, "mean_interband_ε2_from_800_to_2500_nm": 33}, "structure": {"cell": {"a": 5.886, "b": 4.629, "c": 7.934, "beta": 109.44}, "sites": [["La", "2e", 0.2296, 0.25, 0.4325], ["La", "2e", 0.2298, 0.25, 0.934], ["Pd", "2e", 0.6534, 0.25, 0.7871], ["Cu", "2e", 0.6483, 0.25, 0.287]], "relaxed_in": "r²SCAN", "starting_structure": "a calculated one from the Alexandria database"}, "ground_state": {"method": "r²SCAN", "program": "dft", "energy_above_hull_meV_per_atom": 14, "magnetic_order": "none"}, "notes_on_the_results": {"notes": ["The free electrons' plasma energy is 3.88 eV (4.3 along b, 3.7 at 34° from c and 3.6 at 15° from a). The plasmon is given for light polarised in the direction in which the crystal conducts best. That polarisation's ε₁ first rises through zero at 2.64 eV, but with an ε₂ of 8.9 that is too damped to count as a plasmon. The lowest zero that is sharp, or has little loss, is the plasmon at 10.95 eV.", "Up to 8 eV, the mean ε₂ of the transitions between bands has a local peak of 11 at 3.0 eV. For light polarised in the direction in which the crystal conducts best, the ε₂ of the transitions between bands is already over 1 at 0.3 eV, the lowest energy that is looked at, so no onset is given. A clear window, in which it stays under 1 just above the plasmon, is looked for only where the plasmon lies under 5 eV.", "At 633 nm, by axis, ε is −6.9 + 13i at 8° from c, −5.7 + 17i nearly perpendicular to the bc plane and −1.9 + 9.9i along b. Depending on the polarisation, the reflectance runs from 47 to 60%, a contrast of 13 points.", "Between 0.5 and 5 eV, a small sphere of it in water absorbs with its most prominent peak at 2.56 eV, where its cross-section for each volume is 28 μm² per μm³ and ε is −1.1 + 8.6i for the polarisation that absorbs most. By 5 eV that cross-section has risen further, to 83. The sphere's plasmon needs ε₁ near −3.5 and a small ε₂.", "From 3.53 eV to 4.19 eV, ε₁ is negative for one polarisation and positive for another, and that is the widest of several such stretches. But to count as hyperbolic it has to be larger in size than ε₂ in both, and no such range is 0.05 eV wide. Within that stretch it comes nearest at 3.80 eV, where ε is −2.1 + 9.1i nearly perpendicular to the bc plane and 1.0 + 9.2i along b."]}, "run_times": {"this_property": ["r²SCAN single point with independent-particle optics (8 atoms, 300 k-points, 150-point k-mesh for the optics, 176 bands, k·p interpolation between the k-points): 3.2 min on 4 vCPUs (AMD EPYC)."]}}